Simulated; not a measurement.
{"formula": "Zr2Cu2Zn15", "space_group": "R-3m", "property": "relaxed structure and formation energy", "method": {"name": "r²SCAN", "program": "dft", "known_error": "On alloys and other crystals with few anions or none in our tests, it missed measured formation enthalpies by 0.05 eV per atom and volumes by 1.5% on average. Its competing phases and elements may have used any of our builds. Put on one zero, their energies agreed within 0.13 meV per atom in nine of ten, but about one magnetic run in fifty ended in another state."}, "notes": ["A learned potential took the relaxation's first steps, and DFT finished it. No distortion of lower symmetry was looked for, except any that an order of spins or orbitals brings, so the crystal may be unstable against one.", "The hull is built from a list of measured and predicted phases of these elements, in the same method. Most of those were relaxed by a learned potential and then loosely by DFT, which in a few left the potential's cell as it was.", "In our tests the cohesive energies of 22 transition metals missed by 0.4 eV per atom on average, and a compound carries its elements' errors in proportion.", "The states at the Fermi level are averaged over about 0.1 eV.", "A label such as Zn1 counts that element's sites, in the structure's order.", "The formation energy is relative to ω-Zr (lower in r²SCAN than its usual form), fcc Cu and hcp Zn.", "Our list of phases has no other structure of this formula, so none was compared."], "structure": {"cell": {"a": 8.632, "c": 12.73}, "sites": [["Zr", "6c", 0, 0, 0.3341], ["Cu", "6c", 0, 0, 0.1015], ["Zn", "9d", 0.5, 0, 0.5], ["Zn", "18f", 0.2947, 0, 0], ["Zn", "18h", 0.1627, 0.8373, 0.4837]], "relaxed_in": "r²SCAN", "before_relaxation": {"source": "a calculated one from the Alexandria database", "space_group": "R-3m", "cell": {"a": 8.745, "c": 12.945}, "sites": [["Zr", "6c", 0, 0, 0.3329], ["Cu", "6c", 0, 0, 0.1021], ["Zn", "9d", 0.5, 0, 0.5], ["Zn", "18f", 0.295, 0, 0], ["Zn", "18h", 0.1623, 0.8377, 0.4823]]}}, "values": {"formation_energy_eV_per_atom": -0.187, "energy_above_hull_meV_per_atom": 21, "cohesive_energy_eV_per_atom": 2.36, "band_gap_eV": 0.0, "states_at_fermi_level_per_eV_per_atom": 0.26, "unenhanced_sommerfeld_coefficient_mJ_per_K2_per_mol_of_atoms": 0.62, "density_g_per_cm3": 7.82, "volume_Å3_per_atom": 14.41, "magnetic_order": "none", "dimensions_of_bonding": 3, "is_polar": false, "nearest_neighbours_Å": {"Zn–Zn": 2.47, "Cu–Cu": 2.58, "Zr–Cu": 2.96}, "neighbours": {"Zr": "1 Cu at 2.96 Å and 18 Zn at 3.06 to 3.36 Å", "Cu": "1 Cu at 2.58 Å, 12 Zn (3 at 2.63, 3 at 2.75 and 6 at 2.85 Å) and 1 Zr at 2.96 Å", "Zn1": "8 Zn (4 at 2.49 and 4 at 2.53 Å), 2 Cu at 2.63 Å and 2 Zr at 3.28 Å [icosahedron]", "Zn2": "8 Zn at 2.49 to 2.68 Å, 2 Cu at 2.85 Å and 2 Zr at 3.06 Å [distorted icosahedron]", "Zn3": "8 Zn at 2.47 to 2.68 Å, 1 Cu at 2.75 Å and 3 Zr (1 at 3.09, 1 at 3.20 and 1 at 3.36 Å)"}, "lowest_mixture_of_other_formulas": [{"formula": "ZrCu3Zn9", "space_group": "C2/m", "share_of_atoms": 0.456, "formation_energy_eV_per_atom": -0.195, "structure_is_by_analogy": true}, {"formula": "Zr5Zn39", "space_group": "C2/m", "share_of_atoms": 0.447, "formation_energy_eV_per_atom": -0.203, "structure_is_from": "the Materials Project"}, {"formula": "ZrZn4", "space_group": "Fm-3m", "share_of_atoms": 0.097, "formation_energy_eV_per_atom": -0.284, "structure_is_by_analogy": true}], "energy_above_that_mixture_meV_per_atom": 21}, "notes_on_the_results": {"notes": ["The relaxed crystal is itself among the listed phases, one from Alexandria.", "No lower state came from starting with parallel or opposed spins.", "Its electrons could fill whole bands, but these overlap the next by at least 0.76 eV."]}, "run_times": {"relaxation_and_ground_state": ["The learned potential PET-MAD, first guess at the structure, which DFT may not use (19 atoms): 10 s on 4 vCPUs (AMD EPYC).", "r²SCAN single point, 7 runs (19 atoms): from 15 s (112 k-points, light settings) to 39 s (112 k-points, spin-polarised, light settings) on 4 vCPUs (AMD EPYC), summing to 2.7 min.", "r²SCAN single point, 5 runs: from 12 s (19 atoms, 400 k-points) to 41 s (38 atoms, 56 k-points, spin-polarised, light settings) on 16 vCPUs (AMD EPYC), summing to 2.1 min.", "r²SCAN relaxation (19 atoms, 175 k-points, 4 steps): 11 s on 16 vCPUs (AMD EPYC).", "r²SCAN single point with band energies, 4 runs (19 atoms, 175 k-points): from 11 s (bands at 36 k-points) to 40 s (bands at 321 k-points) on 16 vCPUs (AMD EPYC), summing to 80 s.", "Together these used 70 vCPU-minutes."]}}